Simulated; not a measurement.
{"formula": "SrTeS3", "space_group": "Pna2_1", "property": "electric field gradients and quadrupole couplings", "method": {"name": "r²SCAN+rVV10", "program": "dft", "known_error": "In our tests on 74 crystals, 83 quadrupole couplings of various elements lay typically 10% from the measured ones, and within 25% four times in five, though small ones can be far off."}, "notes": ["The gradients are for atoms at rest. Vzz is the tensor's principal value of largest size. A coupling is the size of eQVzz/h, for the isotope's tabulated quadrupole moment Q (Stone, IAEA, INDC(NDS)-0833, 2021). A site's number counts its element's sites in the structure's order.", "Spin–orbit coupling is left out, which can move the gradients at and beside Te. In our tests it moved some heavy elements' by next to nothing, and Bi's in Bi₂Se₃ by over half.", "The remaining notes are on the crystal's structure and ground state.", "The gap in r²SCAN+rVV10 is typically 20 to 30% too narrow, by our tests."], "caution": "Some of these results are doubtful; see the notes after them.", "values": {"sites": {"Sr": {"Vzz_1e21_V_per_m2": -2.73, "asymmetry": 0.95, "isotope": "87Sr", "quadrupole_coupling_size_MHz": 20.1, "highest_NQR_line_MHz": 3.1}, "Te": {"Vzz_1e21_V_per_m2": -30.3, "asymmetry": 0.08}, "S1": {"Vzz_1e21_V_per_m2": 18.6, "asymmetry": 0.18, "Vzz_axis": "towards a neighbouring Te", "isotope": "33S", "quadrupole_coupling_size_MHz": 31.2, "highest_NQR_line_MHz": 15.7}, "S2": {"Vzz_1e21_V_per_m2": 19.6, "asymmetry": 0.03, "Vzz_axis": "towards a neighbouring Te", "isotope": "33S", "quadrupole_coupling_size_MHz": 32.9, "highest_NQR_line_MHz": 16.5}, "S3": {"Vzz_1e21_V_per_m2": 18.9, "asymmetry": 0.16, "Vzz_axis": "towards a neighbouring Te", "isotope": "33S", "quadrupole_coupling_size_MHz": 31.8, "highest_NQR_line_MHz": 15.9}}}, "structure": {"cell": {"a": 7.684, "b": 6.912, "c": 10.045}, "sites": [["Sr", "4a", 0.1056, 0.0414, 0], ["Te", "4a", 0.04, 0.5381, 0.214], ["S", "4a", 0.0368, 0.3576, 0.4965], ["S", "4a", 0.1714, 0.8205, 0.3036], ["S", "4a", 0.2058, 0.8431, 0.6833]], "relaxed_in": "r²SCAN+rVV10", "starting_structure": "a calculated one from the Alexandria database"}, "ground_state": {"method": "r²SCAN+rVV10", "program": "dft", "energy_above_hull_meV_per_atom": 25, "magnetic_order": "none"}, "notes_on_the_results": {"notes": ["By Löwdin's projections, S1's p orbital along the axis of Vzz holds 1.22 electrons, and the two across it 1.73 each on average; S2's p orbital along the axis of Vzz holds 1.19 electrons, and the two across it 1.73 each on average; S3's p orbital along the axis of Vzz holds 1.23 electrons, and the two across it 1.74 each on average. These counts move charge from anions to cations, so they compare only between sites with like neighbours, and to about 0.03 electron. In our tests such counts followed large changes of a gradient, but not always those of about 10%.", "Where the asymmetry is near 1, Vzz's sign and axis say little.", "The remaining notes are on the crystal's structure and ground state.", "The crystal lies 25 meV per atom above another structure of this formula, one built by analogy with a form of SrSnS₃, in space group P2_12_12_1."]}, "run_times": {"this_property": ["r²SCAN+rVV10 single point with electric field gradients (20 atoms, 72 k-points): 14 s on 16 vCPUs (AMD EPYC).", "r²SCAN+rVV10 single point (20 atoms, 72 k-points): 19 s on 16 vCPUs (AMD EPYC).", "Together these used 8.8 vCPU-minutes."]}}